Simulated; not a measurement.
{"material": "amorphous Al₆₀Y₄₀ oxide", "family": "amorphous high-κ oxides", "design": {"base": "Al", "second": "Y", "second_percent": 40, "third": null, "third_percent": 0, "fourth": null, "fourth_percent": 0, "nitrogen": 0}, "nominal_atomic_percent": {"Al": 24.0, "O": 60.0, "Y": 16.0}, "method": "One cell of this glass, which learned potentials quenched from the melt and DFT then relaxed. One cell's values scatter about the glass's. Springs kept the hot anions from pairing. So fast a quench leaves more disorder than a real glass has, and the composition may really crystallise or unmix. VASP then calculated the cells in r²SCAN+rVV10 at one k-point, without spin. A cell counts as relaxed if no force is over 0.15 eV/Å. A learned potential proposes how the ions follow a strain or a field, and directions in which it slides are pinned. That can leave one cell's modulus a fifth too high. The moduli are Voigt's averages, an upper bound. Neighbours are counted within 1.32 times the cation's usual distance to its three nearest anions, and their means are over the cations. The mean bond length averages each kind of bond's median. The formation energy is from the elements' crystals and molecules, whose runs had their own cutoff and k-meshes, with no correction. The electrons' responses are plain r²SCAN's. The spectrum is of independent electrons on a finer mesh, with the empty bands raised by HSE06's shift. Tauc's line is fitted where α is 30,000 to 200,000 per cm, and no gap is given where it ends well below the cells' lowest transitions. The index is at 633 nm, from ε∞ in a finite field, with that spectrum's dispersion.", "check_against_measurements": {"summary": "Against measurements on dense films and bulk glasses of oxides and oxynitrides, this method's mean error, and its root-mean-square error in a change, were: density 1% low and 5% (45 cases); Young's modulus 18% low and 21% (29 cases); index 1% high and 3% (34 cases); dielectric constant κ 3% low and 37% (76 cases); Tauc gap 13% low and 23% (31 cases, and 1 with no value). Over amorphous materials of all sorts, they were 1% high and 2% for 50 bond lengths, and 1% high and 13% for 53 coordination numbers. No formation energy or thermal conductivity was compared.", "properties": {"density": {"bar": "met", "least_change_taken_as_resolved": "12%"}, "Young's modulus": {"bar": "missed, with an error in a change of 21% (23% among films), against a bar of 11% and 64% for predicting no change", "least_change_taken_as_resolved": "26%"}, "refractive index": {"bar": "missed, with an error in a change of 4.1% among films, against a bar of 3.5% and 19% for predicting no change", "least_change_taken_as_resolved": "7%"}, "dielectric constant κ": {"bar": "missed, with an error in a change of 37% (45% among films), against a bar of 15% and 90% for predicting no change", "least_change_taken_as_resolved": "57%"}, "Tauc gap": {"bar": "missed, with an error in a change of 23%, against a bar of 9% and 39% for predicting no change", "least_change_taken_as_resolved": "26%"}, "mean bond length": {"bar": "missed, with an error in a change of 2.7% among films, against a bar of 2% and 22% for predicting no change", "least_change_taken_as_resolved": "4%"}, "mean coordination number": {"bar": "missed, with an error in a change of 13% (15% among films), against a bar of 10% and 69% for predicting no change", "least_change_taken_as_resolved": "17%"}}}, "atoms_in_the_cell": {"Al": 24, "O": 60, "Y": 16}, "density_g_per_cm3": 4.044, "youngs_modulus_gpa": 102.719, "mean_coordination": 5.2, "mean_bond_length_angstrom": 2.064, "formation_energy_ev_per_atom": -3.48, "static_dielectric_constant": 12.652, "refractive_index": 1.808, "tauc_gap_ev": 5.512, "bulk_modulus_gpa": 105.68, "shear_modulus_gpa": 38.385, "electronic_dielectric_constant": 3.202, "hse06_gap_between_levels_at_gamma_ev": 5.108, "failures": [], "structure_from_the_learned_potential": {"cubic_cell_side_angstrom": 10.771, "positions_angstrom": {"Al": [[4.102, 5.931, 2.722], [9.445, 8.397, 6.294], [6.206, 0.903, 7.985], [1.08, 6.872, 6.423], [0.438, 10.007, 9.782], [10.026, 2.187, 9.442], [10.415, 9.065, 3.396], [7.544, 9.972, 1.736], [6.895, 3.094, 10.477], [5.056, 2.924, 2.614], [4.329, 10.689, 2.239], [0.473, 3.722, 6.665], [2.581, 6.225, 0.21], [9.406, 0.618, 7.01], [7.57, 2.266, 2.568], [10.076, 0.449, 1.257], [1.953, 8.992, 1.328], [5.318, 0.207, 10.509], [3.451, 6.302, 8.135], [5.076, 1.156, 4.951], [1.123, 6.325, 2.774], [6.768, 7.261, 3.15], [1.665, 3.893, 9.242], [1.002, 9.767, 5.603]], "O": [[9.718, 3.665, 5.7], [3.072, 9.45, 2.561], [10.061, 8.685, 9.749], [7.374, 6.528, 1.691], [0.193, 1.849, 1.984], [2.398, 7.463, 7.395], [2.626, 10.166, 6.044], [7.197, 6.675, 4.75], [2.635, 6.286, 3.662], [6.435, 3.08, 1.462], [5.923, 10.694, 1.401], [5.81, 10.034, 9.062], [9.595, 5.635, 10.752], [2.332, 3.438, 7.623], [3.69, 10.756, 0.339], [6.177, 4.54, 9.795], [10.346, 5.625, 3.095], [6.007, 1.706, 9.895], [4.274, 0.993, 8.047], [1.459, 5.387, 1.297], [8.805, 3.298, 3.166], [1.205, 5.228, 5.887], [10.114, 6.884, 6.828], [3.994, 2.298, 5.607], [2.284, 7.917, 0.044], [6.483, 2.662, 7.593], [1.312, 2.581, 5.45], [0.379, 10.495, 4.131], [7.743, 5.02, 6.742], [6.235, 2.174, 3.851], [0.69, 8.02, 2.32], [9.969, 0.579, 10.208], [7.517, 6.955, 8.973], [4.43, 4.339, 3.372], [4.356, 5.245, 7.012], [5.029, 8.448, 6.176], [4.706, 7.292, 8.847], [7.828, 8.587, 6.863], [4.855, 10.47, 4.006], [3.095, 3.009, 10.091], [3.845, 1.706, 2.335], [10.373, 9.862, 6.746], [5.018, 7.273, 3.316], [8.843, 1.091, 5.429], [8.627, 3.122, 10.059], [1.223, 8.092, 5.123], [0.983, 10.349, 0.74], [0.584, 2.956, 10.367], [10.535, 1.766, 7.759], [1.762, 10.423, 8.733], [7.142, 8.994, 3.13], [9.49, 9.626, 1.986], [8.318, 0.904, 1.789], [2.525, 5.479, 9.389], [7.544, 8.852, 0.35], [4.157, 6.006, 0.981], [6.181, 0.552, 6.157], [8.046, 0.444, 8.079], [9.399, 8.258, 4.558], [0.066, 4.345, 8.305]], "Y": [[3.521, 8.494, 4.534], [8.856, 5.195, 8.736], [7.978, 9.205, 9.043], [10.223, 4.127, 1.334], [4.604, 3.304, 8.505], [9.338, 7.562, 0.803], [3.755, 9.338, 8.113], [9.174, 5.713, 4.958], [6.061, 6.581, 10.627], [2.321, 1.296, 7.165], [6.314, 6.682, 6.976], [10.442, 1.979, 4.185], [2.24, 1.635, 0.688], [7.56, 2.943, 5.84], [6.734, 9.482, 5.187], [3.105, 4.202, 5.324]]}}, "structure_relaxed_by_dft": {"cubic_cell_side_angstrom": 10.756, "positions_angstrom": {"Al": [[4.103, 5.927, 2.72], [9.43, 8.381, 6.275], [6.204, 0.909, 7.988], [1.072, 6.854, 6.407], [0.441, 9.994, 9.77], [10.007, 2.183, 9.42], [10.402, 9.048, 3.388], [7.537, 9.956, 1.737], [6.884, 3.092, 10.455], [5.045, 2.926, 2.6], [4.314, 10.67, 2.236], [0.465, 3.694, 6.66], [2.585, 6.213, 0.204], [9.395, 0.61, 6.992], [7.553, 2.267, 2.563], [10.064, 0.445, 1.253], [1.954, 8.979, 1.32], [5.306, 0.201, 10.495], [3.447, 6.297, 8.124], [5.063, 1.165, 4.944], [1.121, 6.312, 2.77], [6.765, 7.26, 3.162], [1.653, 3.889, 9.224], [1.007, 9.752, 5.59]], "O": [[9.692, 3.641, 5.7], [3.063, 9.43, 2.563], [10.059, 8.664, 9.743], [7.378, 6.517, 1.713], [0.194, 1.848, 1.972], [2.398, 7.45, 7.37], [2.629, 10.153, 6.037], [7.18, 6.676, 4.763], [2.634, 6.278, 3.658], [6.422, 3.076, 1.452], [5.911, 10.661, 1.399], [5.812, 10.017, 9.053], [9.567, 5.623, 10.734], [2.305, 3.437, 7.6], [3.679, 10.73, 0.344], [6.182, 4.549, 9.777], [10.335, 5.6, 3.09], [6.003, 1.694, 9.885], [4.279, 0.987, 8.039], [1.46, 5.378, 1.29], [8.788, 3.303, 3.156], [1.183, 5.212, 5.866], [10.096, 6.872, 6.824], [4.003, 2.312, 5.623], [2.291, 7.907, 0.033], [6.487, 2.673, 7.614], [1.309, 2.564, 5.431], [0.379, 10.48, 4.122], [7.722, 5.005, 6.726], [6.22, 2.171, 3.835], [0.687, 8.003, 2.308], [9.952, 0.575, 10.189], [7.508, 6.957, 8.954], [4.422, 4.336, 3.368], [4.342, 5.239, 7.001], [5.021, 8.455, 6.183], [4.702, 7.281, 8.842], [7.822, 8.585, 6.855], [4.848, 10.463, 4.002], [3.09, 2.998, 10.061], [3.835, 1.705, 2.33], [10.361, 9.846, 6.728], [5.016, 7.271, 3.315], [8.823, 1.065, 5.407], [8.614, 3.11, 10.052], [1.216, 8.078, 5.11], [0.972, 10.327, 0.745], [0.581, 2.946, 10.347], [10.519, 1.771, 7.734], [1.763, 10.431, 8.728], [7.138, 8.993, 3.139], [9.475, 9.613, 1.984], [8.307, 0.904, 1.788], [2.524, 5.466, 9.371], [7.533, 8.825, 0.355], [4.159, 6.002, 0.978], [6.179, 0.585, 6.153], [8.041, 0.449, 8.069], [9.386, 8.232, 4.541], [0.053, 4.329, 8.298]], "Y": [[3.52, 8.486, 4.538], [8.831, 5.188, 8.718], [7.978, 9.192, 9.036], [10.195, 4.112, 1.329], [4.599, 3.32, 8.481], [9.338, 7.541, 0.811], [3.754, 9.33, 8.105], [9.152, 5.688, 4.949], [6.07, 6.599, 10.622], [2.332, 1.294, 7.151], [6.304, 6.682, 6.971], [10.421, 1.972, 4.167], [2.236, 1.627, 0.678], [7.539, 2.922, 5.842], [6.729, 9.491, 5.192], [3.088, 4.2, 5.314]]}}, "run_times": ["melt and quench on the learned potential PET-MAD-S 1.6 (with VASP's single points, to correct its pressure), 6 runs (100 atoms): 3,763 to 8,430 s each on 4 vCPUs (AMD EPYC, Intel Xeon).", "r²SCAN+rVV10 relaxation in VASP, 6 runs (100 atoms): 219 to 526 s each on 16 vCPUs (AMD EPYC, Intel Xeon).", "r²SCAN response to a field in VASP, 4 runs (100 atoms): 1,096 to 1,952 s each on 16 vCPUs (AMD EPYC, Intel Xeon).", "r²SCAN+rVV10 force constants in VASP, 4 runs (100 atoms): 357 to 592 s each on 16 vCPUs (AMD EPYC, Intel Xeon).", "r²SCAN+rVV10 elastic constants in VASP, 6 runs (100 atoms): 627 to 1,098 s each on 16 vCPUs (AMD EPYC, Intel Xeon).", "HSE06 levels in VASP, 4 runs (100 atoms): 173 to 287 s each on 16 vCPUs (AMD EPYC, Intel Xeon).", "r²SCAN optical spectrum in VASP, 4 runs (100 atoms): 446 to 1,291 s each on 16 vCPUs (AMD EPYC, Intel Xeon)."]}